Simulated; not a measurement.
{"formula": "Cs2SiCl5F", "space_group": "I4mm", "property": "refractive index and optical absorption", "method": {"name": "r²SCAN+rVV10 by independent particles, moved to HSE06's gap, without excitons, local fields, phonons or spin–orbit coupling", "program": "dft", "known_error": "In our tests on 54 crystals with direct gaps over 1.2 eV, it missed the refractive index measured below the gap by 3% on average, while Abbe numbers were about a quarter too high, and absorption near the edge was often only half the measured."}, "notes": ["The onsets rest on HSE06's gap, which is too narrow in such halides, and leave out excitons, which lower a real edge and so take back part of that error. In our tests on five, that gap lay from 1.5 eV under the measured edge of absorption to 0.3 above it.", "The remaining notes are on the crystal's structure and ground state.", "The gap of a halide in r²SCAN+rVV10 is typically 25 to 35% too narrow, by our tests."], "values": {"refractive_index_at_long_wavelengths": 1.67, "electronic_permittivity": 2.79, "refractive_index_at_589_nm": 1.69, "refractive_index_at_589_nm_by_polarisation": {"across c": 1.69, "along c": 1.67}, "birefringence_at_long_wavelengths": 0.019, "birefringence_at_589_nm": 0.021, "abbe_number": 52, "onset_of_direct_absorption_at_1_per_μm_eV": 5.69, "onset_above_band_gap_eV": 0.62, "onset_of_direct_absorption_at_10_per_μm_eV": 8.06, "direct_absorption_at_589_nm_per_μm": 0, "efficiency_of_an_ideal_solar_cell_0.5_μm_thick_by_direct_absorption_percent": 0.0}, "structure": {"cell": {"a": 7.054, "c": 10.05}, "sites": [["Cs", "4b", 0, 0.5, 0], ["Si", "2a", 0, 0, 0.2474], ["Cl", "2a", 0, 0, 0.4698], ["Cl", "8c", 0.2247, 0.2247, 0.2484], ["F", "2a", 0, 0, 0.0832]], "relaxed_in": "r²SCAN+rVV10", "starting_structure": "a calculated one from the Alexandria database"}, "ground_state": {"method": "r²SCAN+rVV10", "program": "dft", "energy_above_hull_meV_per_atom": 9, "magnetic_order": "none"}, "notes_on_the_results": {"notes": ["Every transition is moved up by 0.91 eV, which makes the least direct gap 5.07 eV, as in HSE06. That is also its band gap.", "The transition across r²SCAN+rVV10's least direct gap, at Γ, is forbidden or nearly so: its Kane energy 2|p|²/m is under 0.01 eV. The first transition at that point whose mean Kane energy is 1 eV or more lies 0.65 eV higher.", "Direct absorption that is under 1 per μm, but can still matter in a thick piece, begins at the least direct gap of 5.07 eV.", "Some polarisation reaches 1 per μm at 5.58 eV, and at 5.73 eV all of them do, a spread of 0.15 eV. By axis, it is first reached at 5.58 eV across c and 5.73 eV along c.", "Up to 12 eV, the mean ε₂, smoothed by 0.1 eV, has peaks of 0.43 at 6.4 eV and 5.2 at 10.5 eV."]}, "run_times": {"this_property": ["HSE06 single point with band energies (9 atoms, 3×3×3 k-mesh, bands at 5 k-points): 20 s on 16 vCPUs (Intel Xeon).", "r²SCAN+rVV10 single point with independent-particle optics (9 atoms, 75 k-points, 77 bands, k·p interpolation between the k-points): 28 s on 4 vCPUs (Intel Xeon).", "r²SCAN+rVV10 single point with independent-particle optics (9 atoms, 75 k-points, 1 k-point for the optics, 23 empty bands): 48 s on 4 vCPUs (Intel Xeon).", "Together these used 10 vCPU-minutes."]}}